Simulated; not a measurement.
{"formula": "Y2Pt4SnSi3", "space_group": "P-4m2", "property": "Mössbauer parameters", "of": {"nucleus": "119Sn"}, "method": {"name": "r²SCAN", "program": "dft", "known_error": "In our tests its isomer shifts missed 27 measured ones by 0.12 mm/s on average, and its splittings were typically a quarter off, and too large for tin(II)."}, "notes": ["The parameters are for atoms at rest. Velocities are for the γ ray of 23.87 keV. The splitting has the sign of eQVzz, for the excited level's tabulated quadrupole moment Q of −132 mb (Stone, IAEA, INDC(NDS)-0833, 2021).", "The isomer shift is against CaSnO₃ or SnO₂, from the density at the nucleus by a straight line that is fitted to the measured shifts of 27 sites. How well it ranks similar crystals hasn't been tested.", "Spin–orbit coupling is left out, which can move the gradients at and beside Pt and Sn. In our tests it moved some heavy elements' by next to nothing, and Bi's in Bi₂Se₃ by over half."], "values": {"sites": {"Sn": {"isomer_shift_mm_per_s": 1.43, "quadrupole_splitting_mm_per_s": 0.94, "Vzz_1e21_V_per_m2": -11.4, "asymmetry": 0, "Vzz_axis": "along c"}}}, "structure": {"cell": {"a": 4.159, "c": 10.524}, "sites": [["Y", "2g", 0, 0.5, 0.2354], ["Pt", "1a", 0, 0, 0], ["Pt", "1b", 0.5, 0.5, 0], ["Pt", "2g", 0, 0.5, 0.6502], ["Sn", "1c", 0.5, 0.5, 0.5], ["Si", "1d", 0, 0, 0.5], ["Si", "2g", 0, 0.5, 0.873]], "relaxed_in": "r²SCAN", "starting_structure": "a calculated one from the Alexandria database"}, "ground_state": {"method": "r²SCAN", "program": "dft", "energy_above_hull_meV_per_atom": 67, "magnetic_order": "none"}, "notes_on_the_results": {"notes": ["By Löwdin's projections, Sn's valence shell holds 1.30 s and 2.84 p electrons, of which the p orbital along the axis of Vzz holds 1.09 electrons, and the two across it 0.88 each on average. These counts move charge from anions to cations, so they compare only between sites with like neighbours, and to about 0.03 electron. In our tests such counts followed large changes of a gradient, but not always those of about 10%. In a few test crystals an s electron was worth about +3.6 mm/s of shift, and a p electron −0.4."]}, "run_times": {"this_property": ["r²SCAN single point with electric field gradients (10 atoms, 2,250 k-points): 21 s on 16 vCPUs (AMD EPYC).", "r²SCAN single point with electric field gradients (10 atoms, 968 k-points): 33 s on 4 vCPUs (AMD EPYC).", "r²SCAN single point (10 atoms, 486 k-points): 35 s on 4 vCPUs (AMD EPYC).", "Together these used 10 vCPU-minutes."]}}